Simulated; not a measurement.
{"material": "P6₃/mcm Y₅Si₃(10-10) on Fm-3m HgPo(110)", "family": "joints between two conductors", "design": {"substrate": "HgPo", "film": "Y5Si3", "fit": 1}, "method": "One abrupt interface between two stoichiometric slabs in vacuum, at 0 K, with the film strained to the substrate. Indices are on the axes of each space group's standard setting. Each crystal was relaxed beforehand in r²SCAN+rVV10 in VASP. The learned potential PET-MAD ranked its faces and endings, and with D3 chose the arrangement, and but for magnetic metals and some other magnets set the film's thinning and inner displacements and each slab's far face, which DFT holds as they are. r²SCAN+rVV10 in our DFT code (PAW, 480 eV, dipole correction) relaxed up to 6 Å on each side of the interface, and the same atoms of each slab alone, for up to three pairs of endings. The values are those of the pair with the highest work of separation less the cost of its two cuts, which is the potential's less what the bare slabs gain in DFT.", "check_against_measurements": {"summary": "The works were compared with published values for 30 pairs. The 6 pairs of solid elements, whose values rest on estimated surface energies, were 0.27 J/m² off (root mean square), but the 24 of a metal on a carbide, nitride or boride, mostly measured as liquid drops and then raised by 28% (the median by which the solid metals' calculated surface energies exceed their liquids' measured surface tensions), were 1.3 J/m² too high on average, and their differences hardly beat predicting none (1.15 against 1.26 J/m²). The work functions of 41 faces, nearly all of elements, were 0.31 eV off, and 0.11 eV too low on average. Works between other compounds, and the distance, are unchecked. About a fifth of the library was added after this comparison: most of its magnets, ordered alloys and semimetals, every crystal of over 24 atoms, and those with Pr, Nd or a noble gas.", "properties": {"work of separation": {"bar": "missed, with an error in a change of 1.18 J/m², against a bar of 0.45 and 1.44 for predicting no change", "least_change_taken_as_resolved": "1.45 J/m²"}, "contact potential": {"bar": "missed, with an error in a change of 0.41 eV, against a bar of 0.30 and 0.82 for predicting no change", "least_change_taken_as_resolved": "0.45 eV"}}}, "warnings": ["Nothing tests whether the two crystals would react, or whether this interface could be grown. Other faces, endings or oxygen contents can give very different values."], "caution": "Some of these results are doubtful; see the notes after them.", "substrate": {"formula": "HgPo", "space_group": "Fm-3m", "lattice_lengths_A": [6.222, 6.222, 6.222], "face": "(110)", "cells_in_the_ending": 1, "outer_planes_before_relaxing": "HgPo, HgPo at 2.2 Å", "bare_work_function_eV": 4.29}, "film": {"formula": "Y5Si3", "space_group": "P6_3/mcm", "lattice_lengths_A": [8.437, 8.437, 6.378], "face": "(10-10)", "cells_in_the_ending": 1, "outer_planes_before_relaxing": "Y₂, Y₂ at 0.7 Å, Si₂ at 1.1 Å, Si₂ at 2.6 Å", "note": "The lattice lengths are the unstrained crystal's, and the bare levels the strained film's.", "bare_work_function_eV": 3.04}, "fit": "1 cell of Y₅Si₃(10-10) on 2 of HgPo(110), with [0001] along [001], in 54.8 Å² and 56 atoms; the film is strained by +4.3% and −2.4% in the plane and −0.5% along its normal", "values": {"work_of_separation_J_per_m2": 2.4, "shortest_distance_across_A": 2.87, "contact_potential_eV": -1.25}, "standard_errors": {}, "definitions": {"work_of_separation_J_per_m2": "The energy to part the interface into two relaxed slabs, with the film still strained.", "shortest_distance_across_A": "The shortest distance between an atom of the substrate and one of the film.", "contact_potential_eV": "The film's work function less the substrate's, on the bare faces that join."}, "search": ["the learned potential PET-MAD, with D3's dispersion, relaxed 30 placings of 3 pairs of endings, and has a work of separation of 2.40 J/m² for this one", "HgPo ends, before relaxing and in one cell of its face, in HgPo, HgPo at 2.2 Å", "Y₅Si₃ ends, before relaxing and in one cell of its face, in Y₂, Y₂ at 0.7 Å, Si₂ at 1.1 Å, Si₂ at 2.6 Å"], "other_endings": ["in the same DFT with Y₅Si₃ ending in Y₂Si₂, Y₂ at 1.8 Å, Y₂ at 2.4 Å, Si₂ at 2.9 Å, which ranks 0.13 J/m² behind: contact potential −1.34 eV and work of separation 2.27 J/m² (its joined cell's furthest atom, of Hg, moved 1.35 Å; less sure, for a rearranged joined cell, a rearranged bare slab and a slab that may have changed form)", "in the same DFT with Y₅Si₃ ending in Si₂, Y₂ at 0.4 Å, Y₂ at 1.1 Å, Y₂Si₂ at 2.9 Å, which ranks 0.61 J/m² behind: contact potential +0.05 eV and work of separation 1.81 J/m² (its joined cell's furthest atom, of Po, moved 1.01 Å; less sure, for a rearranged bare slab)"], "bonding": "shortest distance across 2.87 Å (Si–Po, the film's atom first); contacts within 1.17 times their covalent radii and 0.7 Å of both atoms' shortest: Si–Po 1.8 per nm² at 2.87 Å, Y–Hg 11.0 per nm² at 3.00–3.40 Å, Y–Po 16.4 per nm² at 3.04–3.53 Å", "structure": {"cell_A": [[0.0, 6.222, 0.0], [-8.8, 0.0, 0.0], [0.0, 0.0, 40.32]], "symbols": "Hg Po Hg Po Hg Po Hg Po Hg Po Hg Po Hg Po Hg Po Hg Po Hg Po Hg Po Hg Po Y Y Si Si Y Y Y Y Si Si Si Si Y Y Y Y Y Y Si Si Y Y Y Y Si Si Si Si Y Y Y Y", "substrate_atoms": 24, "positions_from_the_learned_potential_A": [[-2.22, 3.12, 7.26], [-2.23, 0.0, 7.2], [-4.42, 0.0, 9.28], [-4.42, 3.11, 9.52], [-2.21, 3.11, 11.61], [-2.19, 0.0, 11.59], [-4.58, 6.22, 13.77], [-4.52, 3.11, 13.79], [-2.21, 3.05, 15.86], [-2.57, 6.19, 15.95], [-4.49, 0.29, 18.31], [-6.44, 3.27, 18.91], [-6.62, 3.12, 7.26], [-6.63, 0.0, 7.2], [-0.02, 0.0, 9.28], [-0.02, 3.11, 9.52], [-6.61, 3.11, 11.61], [-6.59, 0.0, 11.59], [-0.05, 0.01, 13.8], [-0.06, 3.12, 13.86], [-6.62, 3.21, 15.91], [-6.88, 0.1, 16.35], [-2.91, 3.52, 18.49], [-1.07, 0.18, 18.93], [-5.4, 3.76, 33.12], [-2.0, 0.66, 33.12], [-2.59, 3.76, 32.9], [-4.81, 0.65, 32.9], [-0.41, 3.76, 31.23], [-6.99, 0.65, 31.23], [-3.7, 5.32, 30.58], [-3.7, 2.21, 30.57], [-0.98, 0.65, 30.37], [-6.42, 3.77, 30.37], [-1.98, 3.77, 28.63], [-5.42, 0.65, 28.63], [-8.1, 5.32, 28.21], [-8.1, 2.21, 28.22], [-2.63, 0.65, 27.59], [-4.78, 3.77, 27.59], [-1.54, 3.76, 25.81], [-5.86, 0.66, 25.81], [-7.1, 3.76, 25.81], [-0.3, 0.66, 25.81], [-4.7, 3.82, 24.11], [-2.68, 0.71, 24.06], [-8.31, 5.33, 23.42], [-7.87, 2.22, 23.38], [-5.5, 0.4, 22.86], [-1.96, 3.59, 22.93], [-6.26, 4.24, 21.72], [-1.05, 0.96, 21.63], [-3.43, 5.36, 21.05], [-4.03, 2.24, 21.04], [-6.98, 0.31, 20.02], [-0.4, 3.55, 20.33]], "relaxed_positions_A": [[-2.22, 3.12, 7.26], [-2.23, 0.0, 7.2], [-4.42, 0.0, 9.28], [-4.42, 3.11, 9.52], [-2.21, 3.11, 11.61], [-2.19, 0.0, 11.59], [-4.53, 6.22, 13.69], [-4.46, 3.09, 13.81], [-2.2, 2.98, 15.88], [-2.58, 6.14, 15.94], [-4.35, 0.34, 18.29], [-6.36, 3.31, 18.9], [-6.62, 3.12, 7.26], [-6.63, 0.0, 7.2], [-0.02, 0.0, 9.28], [-0.02, 3.11, 9.52], [-6.61, 3.11, 11.61], [-6.59, 0.0, 11.59], [-0.0, 0.02, 13.69], [-0.05, 3.13, 13.89], [-6.6, 3.28, 15.85], [-6.86, 0.15, 16.46], [-2.91, 3.52, 18.49], [-0.94, 0.19, 19.05], [-5.44, 3.76, 33.15], [-2.05, 0.66, 33.14], [-2.63, 3.75, 32.92], [-4.86, 0.65, 32.92], [-0.45, 3.76, 31.26], [-7.04, 0.65, 31.26], [-3.74, 5.31, 30.6], [-3.75, 2.2, 30.6], [-1.02, 0.65, 30.39], [-6.46, 3.76, 30.4], [-2.02, 3.76, 28.65], [-5.47, 0.65, 28.65], [-8.14, 5.32, 28.24], [-8.15, 2.21, 28.24], [-2.67, 0.64, 27.62], [-4.82, 3.76, 27.62], [-1.59, 3.76, 25.83], [-5.9, 0.65, 25.83], [-7.15, 3.76, 25.83], [-0.34, 0.66, 25.83], [-4.73, 3.84, 24.12], [-2.75, 0.71, 24.11], [-8.39, 5.33, 23.42], [-7.88, 2.22, 23.43], [-5.56, 0.33, 22.82], [-1.94, 3.51, 22.88], [-6.34, 4.22, 21.77], [-1.18, 1.12, 21.75], [-3.35, 5.38, 21.09], [-4.11, 2.25, 21.09], [-6.84, 0.22, 19.96], [-0.37, 3.44, 20.28]], "largest_force_eV_per_A": 0.064}, "notes_on_the_results": {"warnings": ["The joined cell has rearranged, moving an atom of Hg in HgPo by 4.0 Å, and another search could end elsewhere.", "Alone, the slab of HgPo has rearranged, moving an atom of Hg by 4.6 Å. Its bare levels are that slab's, and the work is measured against it."]}, "run_times": ["structure search with the learned potential PET-MAD and D3 (56 atoms): 179 s on 16 vCPUs (AMD EPYC).", "r²SCAN+rVV10 relaxation of a slab in our DFT code, 4 runs (24 to 56 atoms): 91 to 460 s each on 16 vCPUs (AMD EPYC, Intel Xeon).", "r²SCAN+rVV10 single point of a slab in our DFT code, 4 runs (24 to 56 atoms): 124 to 661 s each on 16 vCPUs (AMD EPYC, Intel Xeon).", "r²SCAN+rVV10 relaxation of a slab in our DFT code, 3 runs (32 atoms): 25 to 67 s each on 16 vCPUs (AMD EPYC, Intel Xeon).", "r²SCAN+rVV10 single point of a slab in our DFT code, 3 runs (32 atoms): 46 to 126 s each on 16 vCPUs (Intel Xeon)."]}